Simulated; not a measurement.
{"formula": "V5Zn", "space_group": "C2/m", "property": "Bader charges", "method": {"name": "r²SCAN, with Bader's analysis of the density", "program": "our DFT code", "known_error": "In our tests on over 100 crystals, our DFT code's and VASP's mean charges of an element differed by 0.01 e in the median, and by about 0.3 e at most, in perchlorates, where our DFT code's match a calculation with all the electrons."}, "notes": ["Sites are numbered by element in the order of the structure's list, and are given only where an element's atoms differ by 0.05 e or more.", "A Bader charge is not an oxidation state: in a salt it's usually smaller, and in an alloy it also counts how the atoms share the space.", "Our own script averages the atoms' charges, and gives any maximum of the density on a bond between two like atoms of a non-metal or metalloid to those atoms.", "Electrons between the atoms, as in an electride, count as an atom's unless the density has a maximum there."], "caution": "The crystal's structure or ground state is in some doubt; see the notes after the results.", "values": {"mean_charges_e": {"V": 0.19, "Zn": -0.93}, "charges_of_unlike_sites_e": {"V1": 0.15, "V2": 0.23, "V3": 0.16}, "mean_basin_volumes_Å3": {"V": 12.9, "Zn": 15.8}}, "structure": {"cell": {"a": 9.286, "b": 3.151, "c": 5.73, "beta": 107.19}, "sites": [["V", "2a", 0, 0, 0], ["V", "4i", 0.329, 0, 0.6742], ["V", "4i", 0.3353, 0, 0.1613], ["Zn", "2c", 0, 0, 0.5]], "relaxed_in": "r²SCAN", "starting_structure": "a calculated one from the Alexandria database"}, "ground_state": {"method": "r²SCAN", "program": "our DFT code", "energy_above_hull_meV_per_atom": 40, "magnetic_order": "none"}, "notes_on_the_results": {"notes": ["The remaining notes are on the crystal's structure and ground state.", "Another structure of this formula, one built by analogy with a form of Ba₅Zn, in space group Cmmm, lies 31 meV per atom below the crystal."]}, "run_times": {"this_property": ["Our DFT code, r²SCAN single point with Bader charges (6 atoms, 1,152 k-points): 75 s on 4 vCPUs (Intel Xeon)."]}}